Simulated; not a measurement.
{"material": "ZrO2 with Sc on 3.12% of the cation sites and Ta on 3.12% of the cation sites, stress-free", "series": ["Fluorite oxides with 1 Sc on cation sites and 1 Ta on cation sites, in a cell of 32 formula units, stress-free: the host changes", "ZrO2 with 1 X on cation sites and 1 Ta on cation sites, in a cell of 32 formula units, stress-free: the element X changes", "ZrO2 with 1 Sc on cation sites and 1 X on cation sites, in a cell of 32 formula units, stress-free: the element X changes", "ZrO2 with n Sc on cation sites and n Ta on cation sites, in a cell of 32 formula units, stress-free: the number n changes"], "method": "Plane-wave PAW DFT in our DFT code, with static nuclei, in a neutral periodic cell of 32 formula units, Zr30ScTaO64. Structures were searched with the learned potential PET-MAD, which also proposed the steps, and relaxed on r²SCAN+rVV10's forces at the k-point (¼, ¼, ¼). Values in r²SCAN, PBEsol and LDA are each relaxed again in that functional, on its own lattice, and HSE06's are single points on the r²SCAN+rVV10 structures. Energies, gaps and charges are taken on four k-points that include Γ, after a search for lower electronic states, which also tries spin in the main method, and in the others if the gap is narrow. A gap is between the last filled and the first empty level there, a defect's included. The smooth cutoff is centred at 570 eV, or 510 eV in HSE06. The cell's edges are free and its angles held. The polar phase's long axis is a, its polar and spacer layers alternate along b, and its polar axis is c. Space groups are those of the pure oxides. The starting state was tested for a plateau by relaxing its atoms further, towards 0.001 eV/Å, and then its cell if they moved, and any fall of over 0.5 meV per formula unit was kept. The reversed states and any minimum on a route weren't tested so. The cations are in one fixed quasi-random arrangement. Coordinations are Hoppe's effective ones, with their weighted bond lengths. The dopants' and vacancies' sites aren't searched again in the reversed state, so it can differ in energy. Uniform reversal is a climbing elastic band on which the rows of anions along c are held in step, as is the ions' net shift along a and b. The atoms are otherwise free. A barrier is its top over the starting state. That top wasn't tested for a second unstable direction, so a lower way may lie beside it. The polarisation is half the charge that a reversal moves along c, by Berry phases. Those phases, and the images' and the reversed state's energies, are at (¼, ¼, ¼). The steepest slope is the field along c at which the band's own path would run downhill throughout. Nothing is relaxed in a field, so it only estimates the intrinsic coercive field. Real films switch by nuclei and moving walls, at lower fields. The free path holds no atoms, and its barrier depends on the cell's size. It was searched with PET-MAD, on which its way between the saddles rests. The other methods have only the saddle that is highest in the main one.", "known_errors": ["The checks against measurements give mean differences, for r²SCAN+rVV10 unless another method is named. Our marks were set beforehand. A value's is in brackets, and changes between compositions or stresses have to be within 50% of their size, with 80% going the right way.", "The polarisation by the tetragonal route, against spontaneous ones inferred from Y-doped HfO2 films: 12% off on 3 values (mark 20%). This met our marks.", "That polarisation, against √3 times the remanent one of (111) HfO2 films with Ce, Y or Zr: 2.1 times as large on 5 values (mark 20%); the changes are 46% off; 2 of 2 go the right way. This missed our marks. A remanent value counts only the part of a film that is polar and switches.", "The steepest slope of a uniform reversal's energy against its polarisation, on the route where it's least, against the coercive fields along c of (111) HfO2 films with Ce, Y or Zr: 7.7 times as large on 5 values (mark 50%). This missed our marks. Films switch by nuclei and moving walls.", "Barriers have no measured values. Other dopants weren't checked, nor the effects of vacancies or strain.", "VASP's r²SCAN+rVV10 differs by 4% on 22 barriers (of 74 meV per formula unit on average).", "In undoped crystals, on 24 barriers (of 106 meV per formula unit on average), the differences from the RPA are 5% for r²SCAN+rVV10, 7% for r²SCAN, 5% for PBEsol, 9% for LDA and 12% for HSE06.", "The free path is searched twice, the second time harder, and the lower sound one is kept. ", "Our DFT code warns that the Berry phases' mesh is coarse, but 2×2×4 k-points changed 15 polarisations by 0.3% at most.", "Another quasi-random arrangement of the dopants changed 48 uniform barriers by 11% on average, and 37 meV per formula unit at most."], "starting_state": {"r²SCAN+rVV10": {"a_b_c_A": [5.264, 5.053, 5.076], "volume_per_cation_site_A3": 33.76, "by_element": {"Sc": {"coordination": 6.7, "bond_A": 2.163, "bader_charge_e": 2.14}, "Zr": {"coordination": 6.7, "bond_A": 2.145, "bader_charge_e": 2.69}, "Ta": {"coordination": 6.6, "bond_A": 2.044, "bader_charge_e": 3.04}, "O": {"coordination": 3.4, "bond_A": 2.14, "bader_charge_e": -1.34}}, "mean_anion_shifts_from_fluorite_A": {"tetragonal_along_a": 0.358, "polar_along_c": 0.287, "antipolar_along_c": 0.281}}, "gap_eV": {"r²SCAN+rVV10": 4.14, "HSE06": 5.25}}, "uniform_reversal": {"by the tetragonal structure": {"motion": "The threefold oxygens go back through their fluorite sites, and the same layers end polar.", "barrier_meV_per_formula_unit": {"r²SCAN+rVV10": 43.0, "r²SCAN": 41.4, "PBEsol": 42.4, "LDA": 40.4, "HSE06": 41.7}, "polarisation_uC_per_cm2": {"r²SCAN+rVV10": 53.7, "r²SCAN": 51.6, "PBEsol": 54.5, "LDA": 56.5}, "steepest_slope_as_a_field_there_and_back_MV_per_cm": {"r²SCAN+rVV10": [10.8, 11.1], "r²SCAN": [10.2, 10.6], "PBEsol": [10.8, 10.9], "LDA": [11.1, 11.3]}, "reversed_state's_energy_meV_per_formula_unit": {"r²SCAN+rVV10": -0.2, "r²SCAN": -0.3, "PBEsol": -0.1, "LDA": 0.0}, "r²SCAN+rVV10": {"tetragonal_minimum": "yes", "anions'_mean_travel_against_the_cations_A": 0.574, "effective_charge_of_an_anion_over_that_travel_e": -1.97, "images": {"charge_switched_uC_per_cm2": [0.0, 7.4, 14.5, 21.8, 29.7, 40.1, 53.3, 67.1, 77.6, 85.4, 92.7, 99.8, 107.3], "energy_meV_per_formula_unit": [0.0, 6.9, 22.0, 36.3, 41.7, 35.9, 29.5, 36.5, 43.1, 37.5, 22.6, 6.9, -0.2], "largest_force_left_eV_per_A": 0.04}}, "top": {"r²SCAN+rVV10": {"a_b_c_A": [5.238, 5.082, 5.088], "volume_per_cation_site_A3": 33.87, "by_element": {"Sc": {"coordination": 6.3, "bond_A": 2.152, "bader_charge_e": 2.14}, "Zr": {"coordination": 6.3, "bond_A": 2.136, "bader_charge_e": 2.69}, "Ta": {"coordination": 5.3, "bond_A": 1.986, "bader_charge_e": 3.02}, "O": {"coordination": 3.1, "bond_A": 2.13, "bader_charge_e": -1.34}}, "mean_anion_shifts_from_fluorite_A": {"tetragonal_along_a": 0.307, "polar_along_c": -0.12, "antipolar_along_c": -0.087}}, "gap_eV": {"r²SCAN+rVV10": 4.36, "HSE06": 5.5}}}, "with the layers changing roles": {"motion": "The spacer layers turn polar as the polar ones turn into spacers. Halfway is the Pbcn structure, or the tetragonal one where the antipolar shift vanishes.", "barrier_meV_per_formula_unit": {"r²SCAN+rVV10": 99.4, "r²SCAN": 70.4, "PBEsol": 99.6, "HSE06": 52.7}, "HSE06_along_the_band": {"about": "The r²SCAN+rVV10 top is image 5, where the start is 0. HSE06 was run on each inner image whose r²SCAN+rVV10 energy over the start is positive and exceeds 80% of HSE06's at that top, and its highest counts as its top. Its own path wasn't relaxed.", "energy_by_image_meV_per_formula_unit": {"2": 29.8, "3": 49.6, "4": 52.7, "5": 44.9, "6": 31.2, "7": 45.0, "8": 52.2, "9": 49.1, "10": 29.2}}, "another_way": "In r²SCAN+rVV10 this band keeps an antipolar shift halfway, as the Pbcn structure does. A second band to the same state, begun by the tetragonal structure, has a barrier of 42.6 meV per formula unit. So this route's other values aren't for the lowest way to that state.", "polarisation_uC_per_cm2": {"r²SCAN+rVV10": 53.6, "r²SCAN": 51.6, "PBEsol": 54.4, "LDA": 56.5}, "steepest_slope_as_a_field_there_and_back_MV_per_cm": {"r²SCAN+rVV10": [15.0, 14.8], "r²SCAN": [12.2, 12.1], "PBEsol": [14.9, 14.7]}, "reversed_state's_energy_meV_per_formula_unit": {"r²SCAN+rVV10": -0.3, "r²SCAN": -0.4, "PBEsol": -0.3, "LDA": -0.2}, "no_field": "In LDA the band takes another way, or is too irregular for one.", "antipolar_shift_near_halfway_A": {"r²SCAN+rVV10": 0.37, "r²SCAN": 0.38, "PBEsol": 0.36, "LDA": 0.0}, "r²SCAN+rVV10": {"anions'_mean_travel_against_the_cations_A": 0.573, "effective_charge_of_an_anion_over_that_travel_e": -1.97, "images": {"charge_switched_uC_per_cm2": [0.0, 10.9, 23.4, 34.5, 43.7, 51.1, 54.5, 55.0, 62.8, 72.3, 83.8, 96.3, 107.2], "energy_meV_per_formula_unit": [0.0, 12.7, 46.5, 79.6, 96.4, 99.6, 99.4, 99.5, 96.3, 79.6, 46.1, 12.4, -0.3], "largest_force_left_eV_per_A": 0.03}}, "top": {"r²SCAN+rVV10": {"a_b_c_A": [5.583, 5.027, 5.164], "volume_per_cation_site_A3": 36.24, "by_element": {"Sc": {"coordination": 5.8, "bond_A": 2.11, "bader_charge_e": 2.14}, "Zr": {"coordination": 5.7, "bond_A": 2.095, "bader_charge_e": 2.7}, "Ta": {"coordination": 5.7, "bond_A": 1.984, "bader_charge_e": 3.05}, "O": {"coordination": 2.8, "bond_A": 2.09, "bader_charge_e": -1.35}}, "mean_anion_shifts_from_fluorite_A": {"tetragonal_along_a": 0.507, "polar_along_c": 0.016, "antipolar_along_c": 0.318}}, "gap_eV": {"r²SCAN+rVV10": 4.7, "HSE06": 5.84}}}, "across the cation planes": {"motion": "The threefold oxygens go on through a plane of cations, by the Pbcm structure. That moves charge the opposite way to the other two routes.", "barrier_meV_per_formula_unit": {"r²SCAN+rVV10": 129.9, "r²SCAN": 142.7, "PBEsol": 135.2, "LDA": 131.4, "HSE06": 163.8}, "polarisation_uC_per_cm2": {"r²SCAN+rVV10": 66.9, "r²SCAN": 68.3, "PBEsol": 66.6, "LDA": 66.4}, "steepest_slope_as_a_field_there_and_back_MV_per_cm": {"r²SCAN+rVV10": [13.8, 13.8], "r²SCAN": [14.7, 14.7], "PBEsol": [14.5, 14.5], "LDA": [14.4, 14.4]}, "reversed_state's_energy_meV_per_formula_unit": {"r²SCAN+rVV10": -0.3, "r²SCAN": -0.3, "PBEsol": -0.2, "LDA": -0.2}, "r²SCAN+rVV10": {"anions'_mean_travel_against_the_cations_A": 0.696, "effective_charge_of_an_anion_over_that_travel_e": -2.02, "images": {"charge_switched_uC_per_cm2": [0.0, 9.0, 20.0, 33.5, 49.6, 66.8, 84.1, 100.1, 113.6, 124.7, 133.7], "energy_meV_per_formula_unit": [0.0, 8.6, 34.8, 73.8, 113.2, 129.8, 113.2, 74.0, 34.8, 8.3, -0.3], "largest_force_left_eV_per_A": 0.04}}, "top": {"r²SCAN+rVV10": {"a_b_c_A": [5.291, 5.0, 4.977], "volume_per_cation_site_A3": 32.92, "by_element": {"Sc": {"coordination": 5.9, "bond_A": 2.124, "bader_charge_e": 2.12}, "Zr": {"coordination": 6.1, "bond_A": 2.127, "bader_charge_e": 2.68}, "Ta": {"coordination": 5.8, "bond_A": 2.004, "bader_charge_e": 3.02}, "O": {"coordination": 3.0, "bond_A": 2.108, "bader_charge_e": -1.33}}, "mean_anion_shifts_from_fluorite_A": {"tetragonal_along_a": 0.37, "polar_along_c": 0.622, "antipolar_along_c": 0.622}}, "gap_eV": {"r²SCAN+rVV10": 4.27, "HSE06": 5.29}}}}, "easiest_uniform_route": {"r²SCAN+rVV10": "with the layers changing roles or by the tetragonal structure (within 2 meV)", "note": "r²SCAN+rVV10 counts the second band with the layers changing roles. The other methods have only the first bands."}, "lowest_free_path_found": {"search": "PET-MAD relaxed 14 paths, towards 3 reversed states. The one that was kept, by its r²SCAN+rVV10 top, began as the route by the tetragonal structure, taken as a moving front. It has 2 high summits in PET-MAD, of which r²SCAN+rVV10 refined 1. No path began from the second, lower band with the layers changing roles, which might have led to a lower one.", "barrier_meV_per_formula_unit": {"r²SCAN+rVV10": 39.2, "r²SCAN": 38.5, "PBEsol": 38.2, "LDA": 33.8, "HSE06": 38.7}, "r²SCAN+rVV10": {"barrier_eV_per_cell": 1.25, "barrier_over_the_lowest_uniform_one": 0.92, "rows_of_oxygen_at_the_top": {"under a fifth of the way": 0, "on their way": 7, "over four fifths of the way": 1}}, "top": {"r²SCAN+rVV10": {"a_b_c_A": [5.229, 5.082, 5.086], "volume_per_cation_site_A3": 33.79, "by_element": {"Sc": {"coordination": 6.3, "bond_A": 2.158, "bader_charge_e": 2.14}, "Zr": {"coordination": 6.4, "bond_A": 2.14, "bader_charge_e": 2.69}, "Ta": {"coordination": 5.9, "bond_A": 2.014, "bader_charge_e": 3.03}, "O": {"coordination": 3.2, "bond_A": 2.135, "bader_charge_e": -1.34}}, "mean_anion_shifts_from_fluorite_A": {"tetragonal_along_a": 0.303, "polar_along_c": -0.117, "antipolar_along_c": -0.079}}, "gap_eV": {"r²SCAN+rVV10": 4.38, "HSE06": 5.52}}}, "changes": {"from": "ZrO2, stress-free", "the barrier to uniform reversal by the tetragonal structure, in meV per formula unit": {"r²SCAN+rVV10": 0.8, "r²SCAN": 0.6, "PBEsol": 0.9, "LDA": 1.4, "HSE06": 0.6, "methods_agree_on_the_sign": "too close to tell"}, "the barrier to uniform reversal with the layers changing roles, in meV per formula unit": {"r²SCAN+rVV10": -9.7, "r²SCAN": -8.8, "PBEsol": -8.4, "HSE06": -6.8, "methods_agree_on_the_sign": "yes among these, but there is no value in LDA", "note": "The other case's record lists a doubt on this."}, "the barrier to uniform reversal across the cation planes, in meV per formula unit": {"r²SCAN+rVV10": 0.8, "r²SCAN": 0.3, "PBEsol": 0.4, "LDA": 0.7, "HSE06": 0.0, "methods_agree_on_the_sign": "too close to tell"}, "the barrier on the lowest free path found, in meV per formula unit": {"r²SCAN+rVV10": -3.0, "r²SCAN": -2.3, "PBEsol": -3.4, "LDA": -4.5, "HSE06": -2.2, "methods_agree_on_the_sign": "yes", "note": "The two paths differ in kind, as only one has its rows in step at its top."}, "the polarisation that reverses by the tetragonal structure, in μC/cm²": {"r²SCAN+rVV10": 0.0, "r²SCAN": -0.1, "PBEsol": 0.0, "LDA": 0.1, "methods_agree_on_the_sign": "too close to tell"}, "the polarisation that reverses across the cation planes, in μC/cm²": {"r²SCAN+rVV10": 0.4, "r²SCAN": 0.5, "PBEsol": 0.4, "LDA": 0.3, "methods_agree_on_the_sign": "too close to tell"}}, "r²SCAN+rVV10_structure_at_the_top_by_the_tetragonal_structure": {"cell_A": [[10.477, 0.0, 0.0], [0.0, 10.164, 0.0], [0.0, 0.0, 10.176]], "fractional_positions": {"Sc": "0.9937 0.9999 0.0274", "Zr": "0.9941 0.0026 0.5248; 0.0005 0.2429 0.2713; 0.0078 0.2420 0.7794; 0.9935 0.4973 0.0245; 0.9924 0.5044 0.5273; 0.0056 0.7509 0.2731; 0.0066 0.7471 0.7811; 0.2565 0.0039 0.2762; 0.2557 0.0027 0.7799; 0.2412 0.2451 0.0282; 0.2428 0.2460 0.5299; 0.2551 0.5019 0.7778; 0.2459 0.7470 0.0277; 0.2404 0.7496 0.5285; 0.4937 0.0052 0.0268; 0.4933 0.0032 0.5272; 0.5067 0.2481 0.2779; 0.5051 0.2480 0.7780; 0.4964 0.5042 0.0249; 0.4965 0.5037 0.5280; 0.5088 0.7514 0.2735; 0.5056 0.7476 0.7757; 0.7568 0.0013 0.2726; 0.7580 0.0028 0.7769; 0.7440 0.2448 0.0253; 0.7441 0.2455 0.5267; 0.7574 0.5034 0.2763; 0.7561 0.5021 0.7756; 0.7485 0.7496 0.0239; 0.7438 0.7485 0.5262", "Ta": "0.2591 0.5046 0.2812", "O": "0.1465 0.1157 0.1522; 0.1024 0.1271 0.4023; 0.1468 0.1155 0.6498; 0.1066 0.1156 0.9008; 0.0842 0.3538 0.1259; 0.1690 0.3736 0.3770; 0.0885 0.3598 0.6287; 0.1590 0.3625 0.8819; 0.1570 0.6069 0.1556; 0.1037 0.6202 0.3989; 0.1465 0.6161 0.6508; 0.1045 0.6173 0.9049; 0.0949 0.8542 0.1275; 0.1586 0.8689 0.3836; 0.0865 0.8592 0.6294; 0.1652 0.8559 0.8762; 0.3957 0.1371 0.1463; 0.3527 0.1359 0.3968; 0.3954 0.1352 0.6469; 0.3546 0.1319 0.8985; 0.3301 0.3935 0.1419; 0.4121 0.3949 0.3792; 0.3405 0.3877 0.6349; 0.4073 0.3833 0.8902; 0.4003 0.6337 0.1463; 0.3471 0.6318 0.3911; 0.3962 0.6361 0.6419; 0.3547 0.6317 0.8949; 0.3438 0.8880 0.1338; 0.4104 0.8862 0.3833; 0.3376 0.8898 0.6317; 0.4115 0.8870 0.8834; 0.6444 0.1191 0.1493; 0.6020 0.1183 0.3993; 0.6460 0.1179 0.6496; 0.6039 0.1178 0.8988; 0.5857 0.3631 0.1311; 0.6617 0.3625 0.3813; 0.5888 0.3626 0.6320; 0.6588 0.3632 0.8815; 0.6513 0.6202 0.1474; 0.6005 0.6191 0.3973; 0.6464 0.6178 0.6478; 0.6035 0.6175 0.8970; 0.5942 0.8665 0.1310; 0.6609 0.8628 0.3804; 0.5878 0.8620 0.6300; 0.6608 0.8615 0.8795; 0.8925 0.1294 0.1475; 0.8516 0.1310 0.3971; 0.8975 0.1346 0.6461; 0.8539 0.1346 0.8950; 0.8368 0.3852 0.1316; 0.9150 0.3880 0.3796; 0.8369 0.3910 0.6276; 0.9094 0.3862 0.8791; 0.9029 0.6267 0.1501; 0.8520 0.6317 0.4002; 0.8965 0.6346 0.6500; 0.8543 0.6295 0.8996; 0.8452 0.8796 0.1374; 0.9105 0.8872 0.3817; 0.8375 0.8915 0.6283; 0.9090 0.8852 0.8824"}}, "notes_on_the_results": {"doubts": ["In LDA the band with the layers changing roles settled on another way than in r²SCAN+rVV10, so its top (39.4 meV per formula unit) isn't counted as this route's barrier."]}, "run_times": ["tighter r²SCAN+rVV10 relaxations of the phases in our DFT code, 13 runs (96 atoms): 52 to 379 s each on 8 vCPUs (AMD EPYC, Intel Xeon).", "one route's r²SCAN+rVV10 relaxations and elastic bands in our DFT code, with starts and steps from PET-MAD, 4 runs (96 atoms): 425 to 2,831 s each on 8 vCPUs (AMD EPYC, Intel Xeon).", "a search for paths with PET-MAD, and its r²SCAN+rVV10 saddles in our DFT code, 2 runs (96 atoms): 1,118 to 2,013 s each on 8 vCPUs (Intel Xeon).", "r²SCAN+rVV10 single points in our DFT code, with a search for lower electronic states and Bader charges (96 atoms): 1,680 s on 8 vCPUs (AMD EPYC).", "the phases, bands and saddle relaxed again in r²SCAN, in our DFT code, with steps from PET-MAD (96 atoms): 1,316 s on 8 vCPUs (AMD EPYC).", "tighter r²SCAN relaxations of the phases in our DFT code (96 atoms): 241 s on 8 vCPUs (Intel Xeon).", "r²SCAN single points in our DFT code, with a search for lower electronic states (96 atoms): 464 s on 8 vCPUs (AMD EPYC).", "the phases, bands and saddle relaxed again in PBEsol, in our DFT code, with steps from PET-MAD (96 atoms): 846 s on 8 vCPUs (AMD EPYC).", "tighter PBEsol relaxations of the phases in our DFT code (96 atoms): 150 s on 8 vCPUs (Intel Xeon).", "PBEsol single points in our DFT code, with a search for lower electronic states (96 atoms): 281 s on 8 vCPUs (Intel Xeon).", "the phases, bands and saddle relaxed again in LDA, in our DFT code, with steps from PET-MAD (96 atoms): 1,571 s on 8 vCPUs (AMD EPYC).", "tighter LDA relaxations of the phases in our DFT code (96 atoms): 226 s on 8 vCPUs (Intel Xeon).", "LDA single points in our DFT code, with a search for lower electronic states (96 atoms): 207 s on 8 vCPUs (Intel Xeon).", "HSE06 single points in our DFT code, with a search for lower electronic states (96 atoms): 4,582 s on 16 vCPUs (Intel Xeon).", "r²SCAN+rVV10 single points in our DFT code, with a search for lower electronic states and Berry phases (96 atoms): 1,569 s on 8 vCPUs (AMD EPYC).", "r²SCAN single points in our DFT code, with a search for lower electronic states and Berry phases (96 atoms): 2,232 s on 8 vCPUs (Intel Xeon).", "PBEsol single points in our DFT code, with a search for lower electronic states and Berry phases (96 atoms): 504 s on 8 vCPUs (Intel Xeon).", "LDA single points in our DFT code, with a search for lower electronic states and Berry phases (96 atoms): 350 s on 8 vCPUs (AMD EPYC).", "r²SCAN+rVV10 single points in our DFT code, with a search for lower electronic states (96 atoms): 178 s on 16 vCPUs (Intel Xeon 6975P-C).", "r²SCAN+rVV10 single points in our DFT code, with a search for lower electronic states, 2 runs (96 atoms): 443 to 498 s each on 8 vCPUs (Intel Xeon).", "HSE06 single points in our DFT code, with a search for lower electronic states (96 atoms): 92 s on one H100."]}